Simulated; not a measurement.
{"formula": "Cs2SiP2", "space_group": "Ibam", "property": "electronic permittivity and Born charges", "method": {"name": "HSE06 perturbation theory, with the ions held, on the structure from r²SCAN+rVV10", "program": "dft", "known_error": "In our tests of HSE06 on 19 crystals without moments, the electronic permittivity was typically 2% from the measured one, and at worst 35% too low."}, "notes": ["Those differ slightly, which adds to the error of any difference between the runs, and can by itself fail a check.", "The indices and the reflectance, at normal incidence, hold well below the gap and above the vibrations, and the polarisability is by Clausius and Mossotti's relation. A single permittivity is a mean over directions, and the single index and the reflectance follow from the mean electronic permittivity. The principal indices are listed lowest first, and the birefringence is their spread.", "Tensors have x along a and y in the plane of a and b, and a Born tensor is that of the atom at its site's listed position, with a row for each direction of the field.", "The structure's stability wasn't tested in HSE06.", "The remaining notes are on the crystal's structure and ground state.", "The gap in r²SCAN+rVV10 is typically 20 to 30% too narrow, by our tests."], "caution": "Some of these results are doubtful; see the notes after them.", "structure": {"cell": {"a": 7.413, "b": 14.144, "c": 6.171}, "sites": [["Cs", "8j", 0.1624, 0.351, 0], ["Si", "4a", 0, 0, 0.25], ["P", "8j", 0.153, 0.0874, 0]], "relaxed_in": "r²SCAN+rVV10", "starting_structure": "a measured one from the Crystallography Open Database"}, "values": {"electronic_permittivity": 5.05, "refractive_index": 2.25, "principal_refractive_indices": [2.097, 2.115, 2.507], "birefringence": 0.41, "reflectance_below_the_gap": 0.148, "electronic_polarisability_Å3_per_formula_unit": 22.2, "electronic_permittivity_tensor": [[4.47, 0, 0], [0, 4.4, 0], [0, 0, 6.29]], "born_charges_e": [{"site": "Cs", "mean": 1.33, "tensor": [[1.37, 0.36, 0], [0.26, 1.31, 0], [0, 0, 1.3]]}, {"site": "Si", "mean": 1.83, "tensor": [[0.73, 0, 0], [0, 0.77, 0], [0, 0, 3.99]]}, {"site": "P", "mean": -2.24, "tensor": [[-1.73, -0.48, 0], [-0.47, -1.69, 0], [0, 0, -3.3]]}]}, "ground_state": {"method": "r²SCAN+rVV10", "program": "dft", "energy_above_hull_meV_per_atom": 0, "magnetic_order": "none"}, "notes_on_the_results": {"notes": ["The field's k-mesh was a little too coarse. So HSE06's response is corrected by two thirds of the change that r²SCAN shows from that mesh to a converged one, since HSE06's electronic permittivity changed by about that share in our tests. Uncorrected, the mean electronic permittivity is 4.93."]}, "run_times": {"this_property": ["HSE06 single point (10 atoms, 16 k-points): 9 s on 16 vCPUs (AMD EPYC).", "HSE06 DFPT permittivity and Born charges with their ground state (10 atoms, 16 k-points): 8.3 min on 16 vCPUs (AMD EPYC).", "r²SCAN DFPT permittivity and Born charges with their ground state (10 atoms, 16 k-points): 1.8 min on 4 vCPUs (Intel Xeon).", "r²SCAN DFPT permittivity and Born charges with their ground state (10 atoms, 48 k-points, further k-points of its own for the field's response): 18 s on 16 vCPUs (AMD EPYC).", "Together these used 2.4 vCPU-hours."]}}